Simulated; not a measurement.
{"formula": "Pb3ZrTi2O9", "space_group": "Cm", "property": "lattice thermal conductivity", "of": {"temperature_K": 300}, "method": {"name": "the phonons' Boltzmann equation by relaxation times, with three-phonon and isotope scattering, and wave-like tunnelling between branches, on forces from r²SCAN", "program": "The DFT code and phono3py 4.13, with our own scripts for the force constants", "known_error": "In our tests near 300 K, some in PBEsol, crystals that were too anharmonic for this method or had imaginary modes came out at 0.3 to 4 times the measured value."}, "notes": ["Zr and Ti are ordered here on sites with like surroundings, over which a real sample may mix them at random. The conductivity is the ordered model's. Scattering by disorder is left out, so the disordered alloy's may be several times lower, above all where it mixes unlike masses.", "An element's sites are numbered in the order in which the structure lists them.", "Wavevectors q are in the reciprocal axes of the conventional cell.", "The vibrations are calculated without spin–orbit coupling, which can shift them with such heavy atoms.", "The remaining notes are on the crystal's structure and ground state.", "The gap in r²SCAN is typically 20 to 30% too narrow, by our tests."], "caution": "Some of these results are doubtful; see the notes after them.", "structure": {"cell": {"a": 10.276, "b": 5.604, "c": 7.035, "beta": 94.12}, "sites": [["Pb", "2a", 0, 0, 0], ["Pb", "2a", 0.3231, 0, 0.6337], ["Pb", "2a", 0.6577, 0, 0.3081], ["Zr", "2a", 0.6818, 0, 0.8039], ["Ti", "2a", 0.0066, 0, 0.4733], ["Ti", "2a", 0.3522, 0, 0.1323], ["O", "2a", 0.2168, 0, 0.275], ["O", "2a", 0.5385, 0, 0.9697], ["O", "2a", 0.8699, 0, 0.6121], ["O", "4b", 0.1232, 0.2377, 0.6052], ["O", "4b", 0.2997, 0.2449, 0.9496], ["O", "4b", 0.4615, 0.2527, 0.2828]], "relaxed_in": "r²SCAN", "starting_structure": "a calculated one from the Alexandria database"}, "values": {"conductivity_W_per_m_K": null}, "ground_state": {"method": "r²SCAN", "program": "dft", "energy_above_hull_meV_per_atom": 20, "magnetic_order": "none"}, "notes_on_the_results": {"notes": ["The conductivity isn't settled, since the fitted force constants give imaginary phonons, among them one of 9i cm⁻¹ at q = (1/3, 0, 0) (in the Brillouin zone of Cm), moving the atoms mostly along c, with 74% of its kinetic energy on Pb (38% on Pb2 and 19% on Pb3) and 11% on O, which may be the fit's error or a real instability.", "With the imaginary modes simply left out, phono3py gives 1.5 W/(m K) at 300 K, as a mean over directions, with principal values from 1.2 to 1.8. That is by relaxation times and tunnelling, and without four-phonon scattering. It may be far off, and counts as no value. In our test in DFT, five real crystals with modes of up to 110i cm⁻¹ came out at 0.3 to 1.9 times their measured conductivities.", "A separate calculation of its harmonic spectrum, by frozen waves, found no imaginary mode at its own wavevectors."]}, "run_times": {"this_property": ["Drawing of randomly displaced supercells: 2 s on 4 vCPUs (AMD EPYC).", "r²SCAN single point, 90 runs: from 7 s (75 atoms, 4 k-points) to 24 s (75 atoms, 6 k-points) on 16 vCPUs (AMD EPYC), summing to 20 min.", "r²SCAN single point, 56 runs: from 13 s (45 atoms, 6 k-points) to 36 s (60 atoms, 4 k-points) on 4 vCPUs (AMD EPYC), summing to 26 min.", "r²SCAN DFPT permittivity and Born charges with their ground state (15 atoms, 48 k-points, further k-points of its own for the field's response): 20 s on 16 vCPUs (AMD EPYC).", "phono3py, harmonic phonons, after a fit of force constants to given forces (15 atoms, 490 q-points): 4.1 min on 16 vCPUs (Intel Xeon).", "phono3py, phonon Boltzmann transport by relaxation times with three-phonon scattering, after a fit of force constants to given forces (15 atoms, 490 q-points): 6.4 min on 16 vCPUs (Intel Xeon).", "Together these used 10 vCPU-hours."]}}